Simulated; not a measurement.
{"formula": "La2NiIrGe4", "space_group": "Amm2", "property": "electric field gradients and quadrupole couplings", "method": {"name": "r²SCAN", "program": "our DFT code", "known_error": "These runs use's own PAW data, which differ from the ground state's."}, "notes": ["The gradients are for atoms at rest. Vzz is the tensor's principal value of largest size. A coupling is the size of eQVzz/h, for the isotope's tabulated quadrupole moment Q (Stone, IAEA, INDC(NDS)-0833, 2021). A site's number counts its element's sites in the structure's order.", "Spin–orbit coupling is left out, which can move the gradients at and beside Ir. In our tests it moved some heavy elements' by next to nothing, and Bi's in Bi₂Se₃ by over half."], "caution": "Some of these results are doubtful; see the notes after them.", "values": {"sites": {"La1": {"Vzz_1e21_V_per_m2": 5.85, "asymmetry": 0.29, "isotope": "139La", "quadrupole_coupling_size_MHz": 29.1, "highest_NQR_line_MHz": 6.19}, "La2": {"Vzz_1e21_V_per_m2": -2.1, "asymmetry": 0.22, "isotope": "139La", "quadrupole_coupling_size_MHz": 10.4, "highest_NQR_line_MHz": 2.23}, "Ni": {"Vzz_1e21_V_per_m2": -1.89, "asymmetry": 0.82, "isotope": "61Ni", "quadrupole_coupling_size_MHz": 7.41, "highest_NQR_line_MHz": 4.09}, "Ir": {"Vzz_1e21_V_per_m2": -4.57, "asymmetry": 0.83, "Vzz_axis": "along c (towards a neighbouring Ge)", "isotope": "191Ir", "quadrupole_coupling_size_MHz": 90.2, "highest_NQR_line_MHz": 50.0}, "Ge1": {"Vzz_1e21_V_per_m2": 7.88, "asymmetry": 0.96, "isotope": "73Ge", "quadrupole_coupling_size_MHz": 37.4, "highest_NQR_line_MHz": 5.74}, "Ge2": {"Vzz_1e21_V_per_m2": 10.6, "asymmetry": 0.14, "isotope": "73Ge", "quadrupole_coupling_size_MHz": 50.2, "highest_NQR_line_MHz": 8.36}, "Ge3": {"Vzz_1e21_V_per_m2": 8.94, "asymmetry": 0.12, "isotope": "73Ge", "quadrupole_coupling_size_MHz": 42.4, "highest_NQR_line_MHz": 7.05}, "Ge4": {"Vzz_1e21_V_per_m2": -7.41, "asymmetry": 0.28, "isotope": "73Ge", "quadrupole_coupling_size_MHz": 35.1, "highest_NQR_line_MHz": 5.81}}}, "structure": {"cell": {"a": 4.312, "b": 4.37, "c": 17.081}, "sites": [["La", "2a", 0, 0, 0], ["La", "2b", 0.5, 0, 0.2183], ["Ni", "2a", 0, 0, 0.7896], ["Ir", "2b", 0.5, 0, 0.4268], ["Ge", "2a", 0, 0, 0.3544], ["Ge", "2a", 0, 0, 0.6528], ["Ge", "2b", 0.5, 0, 0.5685], ["Ge", "2b", 0.5, 0, 0.854]], "relaxed_in": "r²SCAN", "starting_structure": "a calculated one from the Open Quantum Materials Database"}, "ground_state": {"method": "r²SCAN", "program": "our DFT code", "energy_above_hull_meV_per_atom": 7, "magnetic_order": "none"}, "notes_on_the_results": {"notes": ["By Löwdin's projections in our DFT code, Ir's d orbitals hold 8.09 electrons, and dxy + dx²−y² − (dxz + dyz)/2 − dz² is −0.02, with z along the axis of Vzz. These counts move charge from anions to cations, so they compare only between sites with like neighbours, and to about 0.03 electron. A positive imbalance makes Vzz more positive, but uneven p orbitals, which aren't counted, often outweigh it.", "The gradient at Ir is less sure than the known error says.", "The gradient at Ni is less sure than the known error says. In our repeats of gradients over 0.3 × 10²¹ V/m² that passed our other checks, our DFT code's and VASP's sizes differed by over a quarter at 17 of 48 sites of Ni, against 4% of the sites of most other elements.", "At La1, La2, Ni, Ge1, Ge2, Ge3 and Ge4, a coarser mesh of k-points may change the gradient by up to a quarter, or by 0.04 × 10²¹ V/m² where it is small.", "Where the asymmetry is near 1, Vzz's sign and axis say little."]}, "run_times": {"this_property": ["Our DFT code, r²SCAN single point with electric field gradients (8 atoms, 2,560 k-points): 3.8 min on 4 vCPUs (Intel Xeon).", "Our DFT code, r²SCAN single point with electric field gradients on a coarser k-mesh as a check (8 atoms, 1,200 k-points): 2.4 min on 4 vCPUs (Intel Xeon).", "Our DFT code, r²SCAN single point (8 atoms, 512 k-points): 65 s on 4 vCPUs (AMD EPYC).", "Together these used 29 vCPU-minutes."]}}